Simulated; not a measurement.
{"formula": "Tl4CdBr6", "space_group": "P4/mnc", "property": "relaxed structure and formation energy", "method": {"name": "r²SCAN+rVV10", "program": "our DFT code"}, "notes": ["A learned potential took the relaxation's first steps, and DFT finished it. No distortion of lower symmetry was looked for, except any that an order of spins or orbitals brings, so the crystal may be unstable against one.", "The values with spin–orbit coupling rest on a further run, with no atom moved. All the others leave it out. In our tests on six compounds, our DFT code and VASP differed by 0.01 eV per atom on average in the coupling's effect on the formation energy.", "The hull is built from a list of measured and predicted phases of these elements, in the same method. Most of those were relaxed by a learned potential and then loosely by DFT, which in a few left the potential's cell as it was.", "Without spin–orbit coupling, which lowers free atoms of Tl, Pb, Bi and Po, the cohesive energy is too high.", "A label such as Br1 counts that element's sites, in the structure's order.", "The formation energy is relative to hcp Tl, hcp Cd and solid Br₂.", "Our list of phases has no other structure of this formula, so none was compared.", "Without spin–orbit coupling, the gap in r²SCAN+rVV10 of a halide of Tl or Pb is typically about 10% too narrow.", "With spin–orbit coupling a gap in r²SCAN+rVV10 is usually too narrow, so it needn't be nearer the real one than the gap without."], "values": {"formation_energy_eV_per_atom": -0.993, "energy_above_hull_meV_per_atom": 0, "cohesive_energy_eV_per_atom": 2.78, "band_gap_eV": 2.76, "gap_is_direct": true, "least_direct_gap_eV": 2.76, "density_g_per_cm3": 6.87, "volume_Å3_per_atom": 30.98, "magnetic_order": "none", "formation_energy_with_spin_orbit_eV_per_atom": -0.929, "band_gap_with_spin_orbit_eV": 2.49, "least_direct_gap_with_spin_orbit_eV": 2.49, "dimensions_of_bonding": 3, "is_polar": false, "nearest_neighbours_Å": {"Cd–Br": 2.68, "Tl–Br": 3.24}, "neighbours": {"Tl": "8 Br at 3.24 to 3.74 Å and 1 Tl at 3.57 Å", "Cd": "6 Br (2 at 2.68 and 4 at 2.87 Å) [CdBr₆ octahedron]", "Br1": "1 Cd at 2.68 Å and 4 Tl at 3.31 Å", "Br2": "1 Cd at 2.87 Å and 6 Tl (2 at 3.24, 2 at 3.40 and 2 at 3.74 Å)"}, "lowest_mixture_of_other_formulas": [{"formula": "TlBr", "space_group": "Pm-3m", "share_of_atoms": 0.545, "formation_energy_eV_per_atom": -0.954, "structure_is_from": "the Materials Project"}, {"formula": "TlCdBr3", "space_group": "Pnma", "share_of_atoms": 0.455, "formation_energy_eV_per_atom": -1.033, "structure_is_from": "the Materials Project"}], "energy_above_that_mixture_meV_per_atom": -2}, "structure": {"cell": {"a": 8.593, "c": 9.231}, "sites": [["Tl", "8g", 0.1467, 0.6467, 0.25], ["Cd", "2a", 0, 0, 0], ["Br", "4e", 0, 0, 0.2907], ["Br", "8h", 0.1395, 0.3036, 0]], "relaxed_in": "r²SCAN+rVV10", "before_relaxation": {"source": "a calculated one from the Alexandria database", "space_group": "P4/mnc", "cell": {"a": 8.899, "c": 9.47}, "sites": [["Tl", "8g", 0.1565, 0.6565, 0.25], ["Cd", "2a", 0, 0, 0], ["Br", "4e", 0, 0, 0.2869], ["Br", "8h", 0.1294, 0.2999, 0]]}}, "notes_on_the_results": {"notes": ["Through its 8 Br, Tl shares faces with 7 Tl and 2 Cd, edges with 2 Tl, and corners with 10 Tl and 2 Cd. Through its 6 Br, Cd shares faces with 8 Tl, and corners with 8 Tl.", "The relaxed crystal is itself among the listed phases, one built by analogy with a form of Tl₄HgBr₆.", "No moments survive from a start with parallel spins.", "The band gap is direct, at Γ."], "on_the_method": {"known_error": "On compounds with a large volume per atom in our tests, it missed measured formation enthalpies by 0.06 eV per atom and volumes by 1.7% on average. Its competing phases and elements may have used any of our builds. Put on one zero, their energies agreed within 0.13 meV per atom in nine of ten, but about one magnetic run in fifty ended in another state."}}, "run_times": {"relaxation_and_ground_state": ["The learned potential PET-MAD, first guess at the structure, which DFT may not use (22 atoms): 13 s on 4 vCPUs (AMD EPYC).", "Our DFT code, r²SCAN+rVV10 single point (22 atoms, 3×3×3 k-mesh, spin-polarised): 12 s on 16 vCPUs (Intel Xeon).", "Our DFT code, r²SCAN+rVV10 single point (22 atoms, 3×3×3 k-mesh): 7 s on 4 vCPUs (AMD EPYC).", "Our DFT code, r²SCAN+rVV10 relaxation, 2 runs (22 atoms): 14 s (3×3×3 k-mesh, 7 steps) and 14 s (54 k-points, 2 steps) on 16 vCPUs (Intel Xeon).", "Our DFT code, r²SCAN+rVV10 single point with band energies, 2 runs (22 atoms, 3×3×3 k-mesh): 21 s (bands at 5 k-points) and 43 s (bands at 52 k-points) on 16 vCPUs (Intel Xeon).", "Our DFT code, r²SCAN+rVV10+SOC single point with band energies, 2 runs (22 atoms, 3×3×3 k-mesh): 10 s (bands at 10 k-points) and 12 s (with a search for the band edges over many further k-points) on 16 vCPUs (AMD EPYC).", "Together these used 35 vCPU-minutes."]}}